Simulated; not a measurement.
{"formula": "CaSe", "space_group": "Fm-3m", "property": "the electronic and static permittivities, Born charges and optical vibrations at Γ", "method": {"name": "the dielectric response, starting from the crystal as relaxed in r²SCAN+D4", "program": "our DFT code", "run_in": "r²SCAN+D4", "as_run": ["Our DFT code calculated the response to a field by perturbation theory in r²SCAN, and the vibrations at Γ from displacements in r²SCAN+D4, for the relaxed crystal."], "by_quantity": ["birefringence: r²SCAN, of the electrons alone, at long wavelengths; in size", "electronic permittivity: r²SCAN", "refractive index: r²SCAN, of the electrons alone, at long wavelengths"], "in_general": "Perturbation theory gives the electronic permittivity and, except in most magnets, the Born charges. Where it can't take the ground state's functional, another stands in. Harmonic vibrations give the ions' part. Against measurements, r²SCAN's electronic permittivity was typically 5% off (HSE06's 2%), at worst 31% high or 66% low, and the top frequency 3%. Across 120 crystals, r²SCAN's static permittivity was typically 4% off below 20, and 21% above. Our DFT code gives the electrons' response and force constants. A repeat uses VASP. Our own scripts take slopes where runs give only forces or Berry phases, impose symmetry and sum rules, find the modes, and apply Gonze and Lee's formulas."}, "notes": ["Our DFT code calculated the response to a field by perturbation theory in r²SCAN, and the vibrations at Γ from displacements in r²SCAN+D4, for the relaxed crystal."], "structure": {"cell": {"a": 5.917}, "sites": [["Ca", "4a", 0, 0, 0], ["Se", "4b", 0.5, 0.5, 0.5]], "relaxed_in": "r²SCAN+D4", "starting_structure": "a measured one from the Crystallography Open Database"}, "values": {"electronic_permittivity": "5.1 (in r²SCAN)", "static_permittivity": 10.9, "refractive_index": "2.258 (in r²SCAN)", "birefringence": "0 (in r²SCAN)", "lowest_optical_vibration_at_Γ_in_cm⁻¹": 183, "highest_vibration_at_Γ_without_the_longitudinal_shift_in_cm⁻¹": 183, "highest_vibration_at_Γ_with_the_longitudinal_shift_in_cm⁻¹": 267}, "notes_on_the_results": {"notes": ["Electronic permittivity ε∞, with the ions held: 5.10. Well below the gap and above the vibrations, the mean gives a refractive index of 2.258.", "Born charges in e, as means over directions: Ca +2.33, Se −2.33.", "Static permittivity, with the ions free and the cell held: 10.9. The ions' part comes from the vibration at 183 cm⁻¹, whose kinetic energy is 66% Ca and 34% Se.", "Optical vibrations at Γ, without the longitudinal shift, in cm⁻¹: 183* (×3). Those marked * are infrared-active. With the field that a long polar wave brings, the highest frequency in any direction is 267 cm⁻¹."]}, "run_times": {"this_calculation": ["Our DFT code, r²SCAN+D4 finite-difference Γ-point phonons with their ground state (2 atoms, 6×6×6 k-mesh): 5 s on 4 vCPUs (Intel Xeon).", "Our DFT code, r²SCAN DFPT permittivity and Born charges with their ground state (2 atoms, 6×6×6 k-mesh, 6×6×6 k-mesh for the field's response in a reduced basis): 17 s on 4 vCPUs (Intel Xeon).", "Together these used 88 vCPU-seconds."]}}